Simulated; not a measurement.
{"formula": "SrY2S4", "space_group": "Cmcm", "property": "Seebeck coefficient against doping and temperature", "of": {"carriers": "holes"}, "method": {"name": "Boltzmann equation at a constant relaxation time, on HSE06's bands with spin–orbit coupling, as our own script fitted them to its levels and r²SCAN's", "program": "The DFT code and BoltzTraP2 26.3.1", "known_error": "In our only tests with gaps over 1 eV in r²SCAN, on three oxides and TiCoSb, whose gaps reach 2.2 eV, it fell short of all 14 measured coefficients, typically by a third. Our checks add no k-points between the lines that a note describes, so a value can occasionally be off by several times what they show, above all where many bands cross near an edge, as in a supercell."}, "notes": ["Each mass is that of one parabolic band with as many holes and the same conductivity or Seebeck coefficient.", "The values without an axis are for grains of all orientations side by side.", "While one sign of carrier conducts, the coefficient depends on how the relaxation time changes with energy, and not on its length. The second set of values has scattering in proportion to the density of states, which in doped crystals missed measurements by more, nearly always falling short, and sometimes had the wrong sign.", "Doping only moves the Fermi level in the static crystal's bands, which is crude at 10²¹ per cm³. Phonon drag and polarons are left out, and whether the crystal can be so doped or so heated isn't calculated.", "The remaining notes are on the crystal's structure and ground state.", "The gap in r²SCAN+rVV10 is typically 20 to 30% too narrow, by our tests."], "caution": "Some of these results are doubtful; see the notes after them.", "values": {"net_doping_per_cm3": [1e+18, 1e+19, 1e+20, 1e+21], "seebeck_coefficient_microvolt_per_K": {"300 K": [524, 328, 152, 52], "600 K": [636, 438, 249, 104], "900 K": [708, 510, 316, 151]}, "seebeck_coefficient_with_scattering_by_density_of_states_microvolt_per_K": {"300 K": [462, 267, 94, 7], "600 K": [558, 361, 171, 29], "900 K": [622, 424, 230, 68]}, "seebeck_coefficient_by_axis_microvolt_per_K": {"a": {"300 K": [581, 386, 214, 80], "600 K": [714, 516, 322, 152], "900 K": [780, 582, 385, 201]}, "b": {"300 K": [542, 346, 170, 59], "600 K": [654, 456, 265, 107], "900 K": [717, 518, 323, 148]}, "c": {"300 K": [511, 315, 135, 29], "600 K": [604, 406, 215, 63], "900 K": [664, 466, 272, 103]}}, "conductivity_over_relaxation_time_1e18_per_ohm_m_s": {"300 K": [0.028, 0.27, 2.5, 16], "600 K": [0.021, 0.21, 2.0, 14], "900 K": [0.016, 0.16, 1.6, 13]}, "conductivity_over_relaxation_time_by_axis_1e18_per_ohm_m_s": {"a": {"300 K": [0.009, 0.09, 1.0, 15], "600 K": [0.012, 0.12, 1.3, 15], "900 K": [0.013, 0.14, 1.4, 15]}, "b": {"300 K": [0.015, 0.15, 1.4, 12], "600 K": [0.013, 0.13, 1.3, 11], "900 K": [0.011, 0.11, 1.1, 9.0]}, "c": {"300 K": [0.06, 0.58, 4.9, 22], "600 K": [0.038, 0.37, 3.4, 18], "900 K": [0.025, 0.25, 2.3, 15]}}, "fermi_level_below_the_valence_band_top_eV": {"300 K": [-0.09, -0.03, 0.04, 0.2], "600 K": [-0.25, -0.13, -0.01, 0.17], "900 K": [-0.45, -0.27, -0.08, 0.14]}, "conductivity_mass_in_electron_masses": {"300 K": [1.0, 1.0, 1.1, 1.7], "600 K": [1.3, 1.3, 1.4, 2.0], "900 K": [1.7, 1.7, 1.8, 2.2]}, "seebeck_mass_in_electron_masses": {"300 K": [1.3, 1.3, 1.3, 1.8], "600 K": [1.5, 1.5, 1.6, 1.9], "900 K": [1.8, 1.8, 1.8, 2.0]}, "highest_power_factor_over_relaxation_time_1e10_W_per_m_K2_s": {"300 K": null, "600 K": 16, "900 K": 29}, "doping_at_that_power_factor_per_cm3": {"300 K": null, "600 K": 5e+20, "900 K": 1e+21}, "seebeck_coefficient_at_that_power_factor_microvolt_per_K": {"300 K": null, "600 K": 135, "900 K": 151}, "gap_of_these_bands_eV": 2.22}, "structure": {"cell": {"a": 3.956, "b": 12.995, "c": 13.351}, "sites": [["Sr", "4c", 0, 0.1124, 0.25], ["Y", "8f", 0, 0.3657, 0.0692], ["S", "4a", 0, 0, 0], ["S", "4c", 0, 0.4491, 0.25], ["S", "8f", 0, 0.2701, 0.615]], "relaxed_in": "r²SCAN+rVV10", "starting_structure": "a calculated one from the Alexandria database"}, "ground_state": {"method": "r²SCAN+rVV10", "program": "dft", "energy_above_hull_meV_per_atom": 15, "magnetic_order": "none"}, "notes_on_the_results": {"notes": ["The bands are r²SCAN's, corrected by a fit to HSE06's own levels at 37 k-points. Near the edges the fit misses a point that is left out of it by about 2 meV, on average.", "The bands have a gap of 2.22 eV, against a gap of 1.70 eV in r²SCAN with spin–orbit coupling.", "The sums count the calculated bands' states within 1.2 eV of the band edges, with BoltzTraP2's limit on the Fermi function's argument (fd._FD_XMAX) set to 60. For the second set, our script finds the mean squared velocity at each energy in bins of 0.005 meV, on up to eight randomly shifted k-meshes.", "BoltzTraP2 interpolated the bands from 385 k-points that symmetry leaves distinct, and misses further points near the edges by about 1 meV. The crystal's lattice planes lie up to 13.4 Å apart, so each k-point near a band edge was put on a line of 12 across the zone, at right angles to those planes. As a check, the sums were repeated with lines of half as many, and with a Fourier series that is smoother from one line to the next, each time with other random shifts. That changes the given tables of Seebeck coefficients and conductivities by 4% or less, with a coefficient's size taken as at least 86 μV/K and at most 500. Any that it changes by over 5%, or doesn't give, is null, as is an axis's coefficient wherever its conductivity is. So is any mass or power factor that rests on one, or itself changes by over 10%, or whose best doping isn't settled.", "The highest power factor is sought among the dopings of 10¹⁷ to 10²¹ per cm³ that give the coefficient the carriers' own sign, and leave the Fermi level within 0.5 eV of the gap. At 900 K it is still rising at one of those limits.", "The remaining notes are on the crystal's structure and ground state.", "The crystal lies 15 meV per atom above another structure of this formula, one from the Materials Project in space group Pnma."]}, "run_times": {"this_property": ["r²SCAN single point, 2 runs (14 atoms): 8 s (24 k-points) and 19 s (180 k-points) on 4 vCPUs (AMD EPYC).", "r²SCAN single point with band energies (14 atoms, 24 k-points, bands at 82 k-points): 12 s on 16 vCPUs (AMD EPYC).", "r²SCAN single point with band energies, 2 runs (14 atoms, 24 k-points): 11 s (bands at 10 k-points) and 14 s (bands at 21 k-points) on 4 vCPUs (AMD EPYC).", "r²SCAN+SOC single point with band energies, 5 runs (14 atoms, 24 k-points): from 7 s (bands at 6 k-points) to 53 s (bands at 102 k-points) on 16 vCPUs, summing to 2.4 min.", "Gaussian-process model of a hybrid's correction to the bands, 3 runs: 1 to 2 s each on 4 vCPUs, summing to 4 s.", "HSE06+SOC single point with band energies, 2 runs (14 atoms, 12 k-points, light settings): 2.5 min (bands at 13 k-points) and 2.7 min (bands at 18 k-points) on 16 vCPUs (Intel Xeon).", "r²SCAN+SOC single point with band energies, 2 runs (14 atoms, 24 k-points, bands at 116 k-points): 1.8 to 9.7 min each on 16 vCPUs (Intel Xeon).", "BoltzTraP2, band interpolation and Boltzmann transport, 3 runs (14 atoms, 11 bands): from 16 s to 18 s (both of those: 385 irreducible k-points) on 4 vCPUs (AMD EPYC), summing to 51 s.", "Together these used 5.2 vCPU-hours."]}}